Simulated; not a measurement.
{"material": "P4/mmm CoPt(101) on I4/mcm CoSn₂(110)", "family": "joints between two conductors", "design": {"substrate": "CoSn2", "film": "CoPt", "fit": 1}, "method": "One abrupt interface between two stoichiometric slabs in vacuum, at 0 K, with the film strained to the substrate. Indices are on the axes of each space group's standard setting. Each crystal was relaxed beforehand in r²SCAN+rVV10 in VASP. The learned potential PET-MAD ranked its faces and endings, and with D3 chose the arrangement, and but for magnetic metals and some other magnets set the film's thinning and inner displacements and each slab's far face, which DFT holds as they are. r²SCAN+rVV10 in our DFT code (PAW, 480 eV, dipole correction) relaxed up to 6 Å on each side of the interface, and the same atoms of each slab alone, for up to three pairs of endings. The values are those of the pair with the highest work of separation less the cost of its two cuts, which is the potential's less what the bare slabs gain in DFT.", "check_against_measurements": {"summary": "The works were compared with published values for 30 pairs. The 6 pairs of solid elements, whose values rest on estimated surface energies, were 0.27 J/m² off (root mean square), but the 24 of a metal on a carbide, nitride or boride, mostly measured as liquid drops and then raised by 28% (the median by which the solid metals' calculated surface energies exceed their liquids' measured surface tensions), were 1.3 J/m² too high on average, and their differences hardly beat predicting none (1.15 against 1.26 J/m²). The work functions of 41 faces, nearly all of elements, were 0.31 eV off, and 0.11 eV too low on average. Works between other compounds, and the distance, are unchecked. About a fifth of the library was added after this comparison: most of its magnets, ordered alloys and semimetals, every crystal of over 24 atoms, and those with Pr, Nd or a noble gas.", "properties": {"work of separation": {"bar": "missed, with an error in a change of 1.18 J/m², against a bar of 0.45 and 1.44 for predicting no change", "least_change_taken_as_resolved": "1.45 J/m²"}, "contact potential": {"bar": "missed, with an error in a change of 0.41 eV, against a bar of 0.30 and 0.82 for predicting no change", "least_change_taken_as_resolved": "0.45 eV"}}}, "warnings": ["Nothing tests how far the two crystals would react in time, or whether this interface could be grown. Other faces, endings or oxygen contents can give very different values."], "substrate": {"formula": "CoSn2", "space_group": "I4/mcm", "lattice_lengths_A": [6.29, 6.29, 5.416], "face": "(110)", "cells_in_the_ending": 1, "outer_planes_before_relaxing": "Sn, Co₂ at 0.7 Å, Sn at 1.5 Å, Sn₂ at 3.0 Å", "on_the_relaxed_bare_face": "each element's outermost atom lies at a depth of 0.0 Å for Sn and 0.9 Å for Co", "bare_work_function_eV": 4.51}, "film": {"formula": "CoPt", "space_group": "P4/mmm", "lattice_lengths_A": [2.672, 2.672, 3.711], "face": "(101)", "cells_in_the_ending": 1, "outer_planes_before_relaxing": "CoPt, CoPt at 2.2 Å", "on_the_relaxed_bare_face": "each element's outermost atom lies at a depth of 0.0 Å for Pt and 0.1 Å for Co", "note": "The lattice lengths are the unstrained crystal's, and the bare levels the strained film's.", "bare_work_function_eV": 5.15}, "fit": "2 cells of CoPt(101) on 1 of CoSn₂(110), with [11-1] along [1-1-1], in 24.1 Å² and 42 atoms; the film is strained by +1.4% and −2.7% in the plane and +0.8% along its normal", "values": {"work_of_separation_J_per_m2": 2.74, "shortest_distance_across_A": 2.59, "contact_potential_eV": 0.64}, "standard_errors": {"work_of_separation_J_per_m2": 0.03, "contact_potential_eV": 0.02, "shortest_distance_across_A": 0.01}, "definitions": {"work_of_separation_J_per_m2": "The energy to part the interface into two relaxed slabs, with the film still strained.", "shortest_distance_across_A": "The shortest distance between an atom of the substrate and one of the film.", "contact_potential_eV": "The film's work function less the substrate's, on the bare faces that join.", "standard_errors": "Rough allowances for tied endings, a field in a slab, charge in r²SCAN's bands or a semimetal's gap on the k-mesh. They aren't statistical, and leave out the method's own error."}, "search": ["the learned potential PET-MAD, with D3's dispersion, relaxed 32 placings of 3 pairs of endings, and has a work of separation of 3.14 J/m² for this one", "CoSn₂ ends, before relaxing and in one cell of its face, in Sn, Co₂ at 0.7 Å, Sn at 1.5 Å, Sn₂ at 3.0 Å", "CoPt ends, before relaxing and in one cell of its face, in CoPt, CoPt at 2.2 Å", "CoPt's (101) is (111) on the fcc-like axes that are often used for it", "the potential has no spin, and was given Ni in place of Co", "in the search, ferromagnetic CoPt kept its bulk's structure throughout"], "other_endings": ["in the same DFT with CoSn₂ ending in Sn₂, Sn at 1.5 Å, Co₂ at 2.2 Å, Sn at 3.0 Å, which ranks 0.06 J/m² behind: contact potential +0.68 eV and work of separation 2.68 J/m², with a bare work function of 4.48 eV for CoSn₂ and Pt–Sn nearest across (its joined cell's furthest atom, of Pt, moved 0.28 Å)", "in the same DFT with CoSn₂ ending in Sn, Sn at 1.5 Å, Co₂ at 2.2 Å, Sn at 3.0 Å (the cut goes through a plane of Sn₂, and leaves it partly filled, with Sn), which ranks 0.16 J/m² behind: contact potential +0.42 eV and work of separation 2.59 J/m², with a bare work function of 4.74 eV for CoSn₂ and Pt–Sn nearest across (its joined cell's furthest atom, of Sn, moved 1.84 Å; less sure, for a rearranged joined cell)", "another pair of endings ties with the first, in this ranking or in the potential's alone, so its values could have come first"], "bonding": "shortest distance across 2.59 Å (Co–Sn, the film's atom first); contacts within 1.17 times their covalent radii and 0.7 Å of both atoms' shortest: Co–Sn 8.3 per nm² at 2.59 Å, Pt–Sn 8.3 per nm² at 2.63–2.98 Å, Pt–Co 16.6 per nm² at 2.71–2.80 Å", "structure": {"cell_A": [[5.207, 0.0, 0.0], [-2.391, 4.626, 0.0], [0.0, 0.0, 38.4]], "symbols": "Sn Sn Sn Co Co Sn Sn Sn Sn Co Co Sn Sn Sn Sn Co Co Sn Co Pt Co Pt Co Pt Co Pt Co Pt Co Pt Co Pt Co Pt Co Pt Co Pt Co Pt Co Pt", "substrate_atoms": 18, "positions_from_the_learned_potential_A": [[1.99, 1.96, 7.03], [4.62, 0.36, 7.03], [-0.49, 3.47, 8.44], [2.11, 3.47, 9.34], [0.71, 1.16, 9.34], [3.31, 1.16, 9.96], [-1.75, 4.23, 11.48], [0.76, 2.71, 11.48], [3.31, 1.16, 12.95], [0.7, 1.16, 13.69], [2.11, 3.47, 13.69], [-0.5, 3.47, 14.49], [2.01, 1.94, 15.87], [4.59, 0.37, 15.85], [-0.51, 3.47, 17.63], [2.09, 3.46, 18.08], [0.68, 1.16, 18.08], [3.32, 1.14, 18.48], [0.34, 1.37, 31.37], [-0.86, 3.68, 31.37], [1.64, 0.58, 29.19], [4.24, 0.58, 29.19], [0.54, 4.41, 27.0], [-2.06, 4.41, 27.0], [0.43, 1.31, 24.82], [-0.77, 3.62, 24.82], [1.73, 0.52, 22.63], [4.33, 0.52, 22.63], [-0.78, 2.04, 20.45], [-1.97, 4.36, 20.45], [1.75, 3.68, 31.37], [2.94, 1.37, 31.37], [3.04, 2.89, 29.19], [0.44, 2.89, 29.19], [-0.87, 2.1, 27.0], [1.74, 2.1, 27.0], [1.84, 3.62, 24.82], [3.03, 1.31, 24.82], [3.14, 2.83, 22.63], [0.53, 2.83, 22.63], [0.63, 4.36, 20.45], [1.83, 2.04, 20.45]], "relaxed_positions_A": [[1.99, 1.96, 7.03], [4.62, 0.36, 7.03], [-0.49, 3.47, 8.44], [2.11, 3.47, 9.34], [0.71, 1.16, 9.34], [3.31, 1.16, 9.96], [-1.75, 4.23, 11.48], [0.76, 2.71, 11.48], [3.31, 1.16, 12.95], [0.7, 1.16, 13.69], [2.11, 3.47, 13.69], [-0.49, 3.46, 14.48], [2.05, 1.92, 15.87], [4.6, 0.36, 15.86], [-0.5, 3.47, 17.57], [2.11, 3.41, 18.05], [0.75, 1.17, 18.05], [3.43, 1.08, 18.67], [0.3, 1.39, 31.46], [-0.89, 3.71, 31.46], [1.6, 0.6, 29.28], [4.2, 0.6, 29.28], [0.51, 4.44, 27.09], [-2.1, 4.44, 27.09], [0.35, 1.33, 24.98], [-0.81, 3.66, 24.9], [1.7, 0.47, 22.66], [4.34, 0.52, 22.74], [-0.75, 2.21, 20.76], [-2.06, 4.42, 20.34], [1.71, 3.71, 31.46], [2.91, 1.39, 31.46], [3.01, 2.92, 29.28], [0.4, 2.92, 29.28], [-0.9, 2.13, 27.09], [1.7, 2.13, 27.09], [1.79, 3.69, 24.98], [2.97, 1.36, 24.86], [3.17, 2.88, 22.66], [0.62, 2.78, 22.86], [0.5, 4.27, 20.76], [1.8, 2.07, 20.48]], "largest_force_eV_per_A": 0.072}, "run_times": ["structure search with the learned potential PET-MAD and D3 (42 atoms): 134 s on 16 vCPUs (AMD EPYC).", "r²SCAN+rVV10 relaxation of a slab in our DFT code, 6 runs (18 to 42 atoms): 24 to 1,629 s each on 16 vCPUs (AMD EPYC, Intel Xeon).", "r²SCAN+rVV10 single point of a slab in our DFT code, 6 runs (18 to 42 atoms): 20 to 2,329 s each on 16 vCPUs (AMD EPYC, Intel Xeon).", "r²SCAN+rVV10 relaxation of a slab in our DFT code (42 atoms): 3,607 s on 16 vCPUs (Intel Xeon).", "r²SCAN+rVV10 relaxation of a slab in our DFT code (42 atoms): 5,663 s on 16 vCPUs (Intel Xeon).", "r²SCAN+rVV10 single point of a slab in our DFT code (42 atoms): 16,324 s on 16 vCPUs (Intel Xeon)."]}